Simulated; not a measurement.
{"formula": "La3RuC3", "space_group": "Cmcm", "property": "Mössbauer parameters", "of": {"nucleus": "99Ru"}, "method": {"name": "r²SCAN", "program": "dft", "known_error": "In our tests its isomer shifts missed 11 measured ones by 0.06 mm/s on average, of a range of 1.9."}, "notes": ["The parameters are for atoms at rest. Velocities are for the γ ray of 89.4 keV. The coupling is eQVzz, for the excited level's tabulated quadrupole moment Q of +231 mb (Stone, IAEA, INDC(NDS)-0833, 2021).", "The isomer shift is against Ru metal, from the density at the nucleus by a straight line that is fitted to the measured shifts of 11 sites. Four of those are complex ions, which we calculated in salts of our own choice. We haven't compared this nucleus's calculated couplings with measured ones."], "structure": {"cell": {"a": 8.954, "b": 10.952, "c": 5.521}, "sites": [["La", "4c", 0, 0.1096, 0.25], ["La", "8g", 0.2065, 0.3787, 0.25], ["Ru", "4c", 0, 0.6986, 0.25], ["C", "4c", 0, 0.8768, 0.25], ["C", "8g", 0.1944, 0.6302, 0.25]], "relaxed_in": "r²SCAN", "starting_structure": "a guess, made by putting other elements into a known structure and scaling its cell"}, "values": {"sites": {"Ru": {"isomer_shift_mm_per_s": 0.32, "quadrupole_coupling_mm_per_s": 0.69, "Vzz_1e21_V_per_m2": 8.93, "asymmetry": 0.78, "Vzz_axis": "along c"}}}, "ground_state": {"method": "r²SCAN", "program": "dft", "energy_above_hull_meV_per_atom": 114, "magnetic_order": "none"}, "notes_on_the_results": {"notes": ["By Löwdin's projections, Ru's d orbitals hold 6.92 electrons, and dxy + dx²−y² − (dxz + dyz)/2 − dz² is −0.53, with z along the axis of Vzz. These counts move charge from anions to cations, so they compare only between sites with like neighbours, and to about 0.03 electron. A positive imbalance makes Vzz more positive, but uneven p orbitals, which aren't counted, often outweigh it."]}, "run_times": {"this_property": ["r²SCAN single point with electric field gradients, 2 runs (14 atoms): 10 s (336 k-points) and 19 s (686 k-points) on 16 vCPUs (AMD EPYC).", "r²SCAN single point (14 atoms, 336 k-points): 13 s on 16 vCPUs (AMD EPYC).", "Together these used 11 vCPU-minutes."]}}